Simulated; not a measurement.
{"formula": "La2USe5", "space_group": "Pnma", "property": "Bader charges", "method": {"name": "r²SCAN+rVV10, with Bader's analysis of the density", "program": "our DFT code", "known_error": "In our tests on over 100 crystals, our DFT code's and VASP's mean charges of an element differed by 0.01 e in the median, and by about 0.3 e at most, in perchlorates, where our DFT code's match a calculation with all the electrons."}, "notes": ["Sites are numbered by element in the order of the structure's list, and are given only where an element's atoms differ by 0.05 e or more.", "A Bader charge is not an oxidation state: in a salt it's usually smaller, and in an alloy it also counts how the atoms share the space.", "Our own script averages the atoms' charges, and gives any maximum of the density on a bond between two like atoms of a non-metal or metalloid to those atoms.", "The values leave out spin–orbit coupling.", "The remaining notes are on the crystal's structure and ground state.", "A partly filled 5f shell has several states in r²SCAN, and a calculation can end in one that is up to 0.1 eV per atom above the lowest, with another gap and another ranking of the magnetic orders.", "The ground state's moments on uranium are the spins alone, without the orbital moments that spin–orbit coupling brings. The real moments on uranium, and their order, may be quite different, or they may vanish.", "r²SCAN puts the filled 5f levels of uranium too high and the empty ones too low, so the real gap may be much wider than r²SCAN's.", "The ground state's band edges weren't searched for again with spin–orbit coupling, so its gap with that may be too wide. The ground state's two gaps alone don't show whether spin–orbit coupling has inverted the bands.", "With spin–orbit coupling a gap in r²SCAN+rVV10 is usually too narrow, unless the bands are inverted, so it needn't be nearer the real one than the gap without.", "r²SCAN+rVV10 can choose the wrong magnetic order, or give one to a crystal that really has none."], "caution": "The crystal's structure or ground state is in some doubt; see the notes after the results.", "structure": {"cell": {"a": 12.398, "b": 8.6, "c": 7.901}, "sites": [["La", "8d", 0.176, 0.0009, 0.031], ["U", "4c", 0.0102, 0.25, 0.5733], ["Se", "4c", 0.0011, 0.25, 0.9568], ["Se", "4c", 0.1875, 0.25, 0.3362], ["Se", "4c", 0.2852, 0.25, 0.8095], ["Se", "8d", 0.0909, 0.5424, 0.6672]], "relaxed_in": "r²SCAN+rVV10", "starting_structure": "a calculated one from the Materials Project"}, "values": {"mean_charges_e": {"La": 1.84, "U": 1.99, "Se": -1.13}, "charges_of_unlike_sites_e": {"Se1": -1.17, "Se2": -1.17, "Se3": -1.19, "Se4": -1.07}, "mean_basin_volumes_Å3": {"La": 21.4, "U": 20.2, "Se": 29.5}}, "ground_state": {"method": "r²SCAN+rVV10", "program": "our DFT code", "energy_above_hull_meV_per_atom": 0, "magnetic_order": "antiferromagnetic", "kind_of_order_is_decided_in_this_method": false}, "notes_on_the_results": {"notes": ["The remaining notes are on the crystal's structure and ground state.", "The magnetic order is undecided, since the lowest states are too close to rank with confidence.", "The gap depends on the order: in r²SCAN+rVV10 and on the same k-points, another state, with a net moment of 2.0 μB per formula unit, has a gap that is 0.11 eV narrower."]}, "run_times": {"this_property": ["Our DFT code, r²SCAN+rVV10 single point with Bader charges (32 atoms, 75 k-points, spin-polarised): 3.5 min on 16 vCPUs (AMD EPYC)."]}}